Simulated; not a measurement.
{"formula": "KSb4F13", "space_group": "I4/m", "property": "Mössbauer parameters", "of": {"nucleus": "121Sb"}, "method": {"name": "r²SCAN+rVV10", "program": "dft", "known_error": "In our tests its isomer shifts missed 16 measured ones by 0.5 mm/s on average, and its quadrupole couplings missed 83 measured ones of various elements, three of them Sb's, by 10% in the median."}, "notes": ["The parameters are for atoms at rest. Velocities are for the γ ray of 37.13 keV. The coupling is eQVzz, for the ground level's tabulated quadrupole moment Q of −543 mb (Stone, IAEA, INDC(NDS)-0833, 2021).", "The isomer shift is against InSb, from the density at the nucleus by a straight line that is fitted to the measured shifts of 16 sites. In our tests that line put InSb itself at +0.47 mm/s, and not at zero. How well it ranks similar crystals hasn't been tested.", "Spin–orbit coupling is left out, which can move the gradients at and beside Sb. In our tests it moved some heavy elements' by next to nothing, and Bi's in Bi₂Se₃ by over half.", "The remaining notes are on the crystal's structure and ground state.", "A real form can lie above another if it is made at high pressure or temperature. DFT can also misrank two forms, as r²SCAN puts rutile above anatase, and hcp Co above bcc.", "The gap of a halide in r²SCAN+rVV10 is typically 25 to 35% too narrow, by our tests."], "caution": "The crystal's structure or ground state is in some doubt; see the notes after the results.", "structure": {"cell": {"a": 9.913, "c": 5.556}, "sites": [["K", "2a", 0, 0, 0], ["Sb", "8h", 0.2256, 0.4944, 0], ["F", "2b", 0, 0, 0.5], ["F", "8h", 0.0683, 0.6178, 0], ["F", "16i", 0.1123, 0.2041, 0.2516]], "relaxed_in": "r²SCAN+rVV10", "starting_structure": "a calculated one from the Materials Project"}, "values": {"sites": {"Sb": {"isomer_shift_mm_per_s": -6.32, "quadrupole_coupling_mm_per_s": 16.29, "Vzz_1e21_V_per_m2": -37.2, "asymmetry": 0.14, "Vzz_axis": "at right angles to c"}}}, "ground_state": {"method": "r²SCAN+rVV10", "program": "dft", "energy_above_hull_meV_per_atom": 63, "magnetic_order": "none"}, "notes_on_the_results": {"notes": ["By Löwdin's projections, Sb's valence shell holds 1.78 s and 1.49 p electrons, of which the p orbital along the axis of Vzz holds 0.67 electrons, and the two across it 0.41 each on average. These counts move charge from anions to cations, so they compare only between sites with like neighbours, and to about 0.03 electron. In our tests such counts followed large changes of a gradient, but not always those of about 10%. In a few test crystals an s electron was worth about −19 mm/s of shift, and a p electron +1.", "The remaining notes are on the crystal's structure and ground state.", "The crystal lies 63 meV per atom above another structure of this formula, one from the Materials Project in space group I-4."]}, "run_times": {"this_property": ["r²SCAN+rVV10 single point with electric field gradients (18 atoms, 160 k-points): 9 s on 16 vCPUs (AMD EPYC).", "r²SCAN+rVV10 single point (18 atoms, 160 k-points): 9 s on 16 vCPUs (AMD EPYC).", "Together these used 4.8 vCPU-minutes."]}}